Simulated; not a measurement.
{"formula": "Cu2In2SiS6", "space_group": "Cc", "property": "surface energy and band edges", "of": {"face": "(1 1 -1)", "terminations": ["S, with CuIn at 0.13 Å, S at 0.25 Å and CuIn at 0.41 Å beneath it as cut", "CuInS6, with Si at 0.63 Å beneath it as cut"]}, "method": {"name": "r²SCAN on a slab", "program": "dft"}, "notes": ["The cut breaks 3.7 Cu–S (2.34 to 2.43 Å) and 3.7 In–S (2.48 to 2.57 Å) bonds per nm², for the two new faces together.", "The slab's two sides differ, so its energy and stress are their means, and any pair of numbers is in the order of the terminations.", "The slab is bare and stoichiometric. A learned potential (PET-OMat) chose its cut.", "The remaining notes are on the crystal's structure and ground state.", "r²SCAN puts Cu's and Ag's filled d levels too high, so such a compound's gap is typically 0.6 to 1.1 eV too narrow, and can close."], "caution": "Some of these results are doubtful; see the notes after them.", "structure": {"cell": {"a": 11.919, "b": 6.812, "c": 12.011, "beta": 110.34}, "sites": [["Cu", "4a", 0, 0.1156, 0], ["Cu", "4a", 0.2008, 0.2714, 0.6548], ["In", "4a", 0.0167, 0.3814, 0.3053], ["In", "4a", 0.3416, 0.0711, 0.9984], ["Si", "4a", 0.267, 0.2407, 0.2401], ["S", "4a", 0.0196, 0.2276, 0.4967], ["S", "4a", 0.1906, 0.2607, 0.0536], ["S", "4a", 0.1947, 0.0119, 0.7912], ["S", "4a", 0.2143, 0.5, 0.3048], ["S", "4a", 0.3824, 0.2496, 0.6087], ["S", "4a", 0.4546, 0.242, 0.3069]], "relaxed_in": "r²SCAN", "starting_structure": "a calculated one from the Materials Project", "slab": {"atoms": 66, "thickness_A": 16.8, "surface_cell": {"a": 6.86, "b": 11.9, "gamma": 90.7}}}, "values": {"mean_surface_energy_J_per_m2": null, "ionisation_energy_eV": null, "electron_affinity_eV": null}, "ground_state": {"method": "r²SCAN", "program": "dft", "energy_above_hull_meV_per_atom": 47, "magnetic_order": "none"}, "notes_on_the_results": {"notes": ["As cut, the slab has an electric field inside, from a polar cut or from charge that passes between its sides, and it wasn't relaxed. Another termination of this face needn't have one. Such a field tilts a slab's levels, and makes its energy depend on its thickness. So its figures are unreliable, and none is given as a value."], "on_the_method": {"known_error": "None applies, since it gives no value."}}, "run_times": {"this_property": ["The learned potential PET-OMat, first guess at the structure, which DFT may not use (22 atoms): 9 s on 4 vCPUs (AMD EPYC).", "The learned potential PET-OMat, screening and relaxations of candidate slabs, 5 runs (at most 128 atoms): from 64 s (1 face) to 7.8 min (14 faces) on 16 vCPUs, summing to 17 min.", "r²SCAN single point, 37 runs: from 17 s (44 atoms, 6 k-points, cell with vacuum) to 7.4 min (132 atoms, 20 k-points, cell with vacuum) on 16 vCPUs, summing to 77 min.", "r²SCAN relaxation in a fixed cell, 8 runs (cell with vacuum): from 48 s (44 atoms, 8 k-points, 6 steps) to 8.6 min (88 atoms, 24 k-points, 10 steps) on 16 vCPUs (AMD EPYC), summing to 25 min.", "r²SCAN single point with band energies, 2 runs (bands at 17 k-points, cell with vacuum): 2.4 min (66 atoms, 15 k-points) and 6.8 min (88 atoms, 40 k-points) on 16 vCPUs (AMD EPYC).", "r²SCAN single point with band energies, 2 runs (22 atoms, bands at 1 k-point): 25 s (32 k-points) and 36 s (50 k-points) on 4 vCPUs (AMD EPYC).", "HSE06 single point (22 atoms, 32 k-points): 23 s on 32 vCPUs (AMD EPYC).", "HSE06 single point (44 atoms, 6 k-points, cell with vacuum): 2.6 min on 16 vCPUs (AMD EPYC).", "Together these used 35 vCPU-hours.", "These runs were for 9 cuts of its faces together."]}}